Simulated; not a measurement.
{"formula": "ZrTiPd2Sn2", "space_group": "Pm", "property": "refractive index and optical absorption", "method": {"name": "r²SCAN by independent particles, moved to HSE06's gap, without excitons, local fields, phonons or spin–orbit coupling", "program": "dft", "known_error": "In our tests on 54 crystals with direct gaps over 1.2 eV, it missed the refractive index measured below the gap by 3% on average, while Abbe numbers were about a quarter too high, and absorption near the edge was often only half the measured."}, "notes": ["The onsets share the error of HSE06's gap. In our tests on nine compounds of Pd, Pt or Ir without moments, none an oxide, fluoride or chloride, HSE06 missed the measured gap by 0.3 eV on average, either way.", "The remaining notes are on the crystal's structure and ground state.", "In an intermetallic compound, boride, carbide or silicide of a transition metal, the gap in r²SCAN can be too wide as well as too narrow."], "structure": {"cell": {"a": 8.863, "b": 4.433, "c": 13.293, "beta": 109.46}, "sites": [["Zr", "1a", 0, 0, 0], ["Zr", "1a", 0.2501, 0, 0.4984], ["Zr", "1a", 0.5012, 0, 0.0002], ["Zr", "1b", 0.1243, 0.5, 0.748], ["Ti", "1a", 0.7481, 0, 0.4969], ["Ti", "1b", 0.3759, 0.5, 0.25], ["Ti", "1b", 0.6244, 0.5, 0.7469], ["Ti", "1b", 0.875, 0.5, 0.2502], ["Pd", "1a", 0.1863, 0, 0.8739], ["Pd", "1a", 0.4399, 0, 0.3716], ["Pd", "1a", 0.6871, 0, 0.8702], ["Pd", "1a", 0.9329, 0, 0.3725], ["Pd", "1b", 0.0638, 0.5, 0.1298], ["Pd", "1b", 0.3177, 0.5, 0.6242], ["Pd", "1b", 0.5669, 0.5, 0.1295], ["Pd", "1b", 0.8066, 0.5, 0.6201], ["Sn", "1a", 0.1257, 0, 0.2511], ["Sn", "1a", 0.379, 0, 0.7489], ["Sn", "1a", 0.6263, 0, 0.2511], ["Sn", "1a", 0.8682, 0, 0.7438], ["Sn", "1b", 0.2523, 0.5, 0.0038], ["Sn", "1b", 0.5023, 0.5, 0.4955], ["Sn", "1b", 0.7501, 0.5, 0.9989], ["Sn", "1b", 0.9943, 0.5, 0.4963]], "relaxed_in": "r²SCAN", "starting_structure": "a calculated one from the Open Quantum Materials Database"}, "values": {"refractive_index_at_long_wavelengths": 4.45, "electronic_permittivity": 19.8, "refractive_index_at_589_nm": 5.01, "refractive_index_at_589_nm_by_polarisation": {"at 12° from c": 4.93, "along b": 5.1, "at 31° from a": 4.99}, "birefringence_at_long_wavelengths": 0.015, "birefringence_at_589_nm": 0.168, "abbe_number": null, "onset_of_direct_absorption_at_1_per_μm_eV": 1.35, "onset_above_band_gap_eV": 0.66, "onset_of_direct_absorption_at_10_per_μm_eV": 1.52, "direct_absorption_at_589_nm_per_μm": 71, "efficiency_of_an_ideal_solar_cell_0.5_μm_thick_by_direct_absorption_percent": 13.4}, "ground_state": {"method": "r²SCAN", "program": "dft", "energy_above_hull_meV_per_atom": 11, "magnetic_order": "none"}, "notes_on_the_results": {"notes": ["Every transition is moved up by 0.14 eV, which makes the least direct gap 0.69 eV, as in HSE06. That is also its band gap.", "The transition across r²SCAN's least direct gap, at Γ, is forbidden or nearly so: its Kane energy 2|p|²/m is under 0.01 eV. The first transition at that point whose mean Kane energy is 1 eV or more lies 0.89 eV higher.", "Direct absorption that is under 1 per μm, but can still matter in a thick piece, begins at the least direct gap of 0.69 eV.", "The polarisations' onsets lie close together: their spread, from where one reaches 1 per μm to where all do, is 0.03 eV.", "Up to 8 eV, the mean ε₂, smoothed by 0.1 eV, has peaks of 32 at 2.1 eV and 14 at 5.0 eV.", "Light of 589 nm lies above the direct gap, so the index there is the real part of a complex one, which we haven't tested and which can change fast with the wavelength. The mean index doesn't rise from 656 nm to 486, where it is 5.64 and 3.57, so it has no Abbe number.", "Sunlight (AM1.5G) offers 60.9 mA/cm² above the band gap of 0.69 eV, of which a film 500 nm thick on a mirror, with no reflection at its front, absorbs 36.4. With only the radiative loss of a perfect absorber with that gap, a film's efficiency would be 13.4%."]}, "run_times": {"this_property": ["HSE06 single point with band energies (24 atoms, 36 k-points, bands at 6 k-points): 48 s on 32 vCPUs (AMD EPYC).", "r²SCAN single point with independent-particle optics (24 atoms, 80 k-points, 350 bands, k·p interpolation between the k-points): 1.9 min on 16 vCPUs (AMD EPYC).", "r²SCAN single point with independent-particle optics (24 atoms, 80 k-points, 1 k-point for the optics, 114 empty bands): 1.7 min on 16 vCPUs (AMD EPYC).", "Together these used 82 vCPU-minutes."]}}